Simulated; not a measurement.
{"film": "densified amorphous SiO₂", "guest": "Y", "method": "Plane-wave PAW DFT in our DFT code, at Γ, in fixed periodic cells with one added atom of the guest. Many starts were proposed by a learned potential, and r²SCAN found every structure here, with a cutoff of 330 eV, coarse grids and a held total spin. Energies are single points at those structures, with a free spin and the program's search for lower electronic states, in r²SCAN, r²SCAN+rVV10 and PBEsol at 570 eV, and in HSE06 and DD-PBE0 at 510 eV. (The cutoffs are smooth, and the program's warnings quote their upper ends, 10% higher.) Another method may prefer another site, spin or path than r²SCAN's. DD-PBE0 is PBE0 with 1/ε∞ of exact exchange, here 0.43. A full shell with a wide gap was tested for a magnetic state only in r²SCAN. There is no spin–orbit coupling, and no thermal or zero-point term. A cell's highest filled and lowest empty Kohn–Sham levels are given where they lie at the guest, shifted for its images, which can put them outside the gap.", "cells": "The film is modelled by 5 periodic cells, with no surface, which were chosen from 12 for a low energy and a wide gap. Each was built from chosen groups, with no dangling bond, by Wooten, Winer and Weaire's bond switching on our own rough springs, at a chosen 2.7 g/cm³, so its chemistry is assumed, and a deposited film has more defects. The learned potential PET-MAD-S 1.6 then relaxed each, with or without a brief anneal, and kept whichever of 40 or more local disturbances lowered it, and r²SCAN+rVV10 relaxed it to zero stress. This record uses 2 of them.", "check_against_measurements": "We found no measured energy of solution or charge level to check these against. Ten ions' bonds in silica, two silicate glasses and As₂Se₃ were a mean of 3.7% from those in X-ray absorption, and mostly too long, which missed our mark of 3%. The measured ions have compensating charges nearby, which these lack, and six are in a glass of another composition.", "known_errors": "Cells scatter by a median 0.14 eV, and in 10 trials another seed's first search moved the stablest energy by a mean of 0.15 eV (each about 6% of a typical one), and at worst by 0.65 eV. In cells four times as large, 9 energies at charge +1 moved by a mean of 0.02 eV (about 1%), 16 at +2 by 0.10 eV (2%), and 10 at higher charges by 0.25 eV (5%), and at worst by 0.53 eV. About a tenth of charged sites have a potential that is centred away from the guest, and can be further off. VASP's r²SCAN, at the same structures, differed from 21 energies of solution by a mean of 0.04 eV (1.5%). A search twice as hard found a site over 0.1 eV lower for 16 of 81 charges, and ended that much higher for 3. Real films have rarer and deeper sites, and other defects, than a few small cells do, and their density may differ.", "film_alone": {"atoms_in_a_cell": {"Si": 40, "O": 80}, "density_g_per_cm3": 2.57, "r²SCAN_permittivity_at_Γ_as_a_median_of_three_cells": {"static": 4.32, "optical": 2.33}, "gap_at_Γ_eV": {"r²SCAN": 6.37, "r²SCAN+rVV10": 6.26, "PBEsol": 5.62, "HSE06": 7.54, "DD-PBE0": 10.23}}, "definitions": "An energy of solution is that of moving one atom from its own crystal (hcp Y, relaxed in each semilocal method on a dense mesh), or from the vacuum, to the lowest site found in a cell. Any electrons go to or from the middle of that method's gap. A real contact sets another Fermi level, and each eV higher adds the charge × 1 eV, so a negative energy needn't mean that the metal dissolves. A charge is the whole cell's, and needn't be the guest's oxidation state. Its images are corrected by Kumagai and Oba's scheme. Charges from 0 to +3 were tried. A learned potential relaxed over 100 starts in a cell, in its voids and its bonds, and at each charge r²SCAN relaxed the lowest few and some others. In cell 1 r²SCAN also started from low sites found there for Sc. The guest replaces no atom, so a slow reaction with the film could end lower. A charge has values only if r²SCAN leaves no loose electron, hole or spin in the film in at least half of the cells, though the film's own bonds may take up or give a pair of electrons. A level under 0 or over the gap lies in a band. Two of the film's atoms count as bonded up to 0.33 Å over their covalent radii's sum, unless both are Si, Ge, B or P and they share two or more N, O or C neighbours. A bond is listed as broken or made only if their distance also changes by over 0.5 Å, and a metal's contacts with metals, Si or Ge aren't listed.", "stablest_charge_at_mid-gap": {"r²SCAN": "+1", "r²SCAN+rVV10": "+1", "PBEsol": "+1", "HSE06": "+1", "DD-PBE0": "+1"}, "its_mean_energy_of_solution_eV": {"from_its_crystal": {"r²SCAN": -1.94, "r²SCAN+rVV10": -2.16, "PBEsol": -1.78}, "from_the_free_atom": {"r²SCAN": -6.05, "r²SCAN+rVV10": -6.49, "PBEsol": -6.39, "HSE06": -5.91, "DD-PBE0": -6.14}}, "references'_moments_μB": {"the_free_atom": 1.0, "an_atom_of_its_crystal": {"r²SCAN": 0.7, "r²SCAN+rVV10": 0.6, "PBEsol": 0.0}}, "mean_charge_levels_over_the_valence_edge_eV": {"r²SCAN": {"+3/+1": 2.53, "+1/0": 5.45}, "r²SCAN+rVV10": {"+3/+1": 2.53, "+1/0": 5.42}, "PBEsol": {"+3/+1": 2.2, "+1/0": 5.02}, "HSE06": {"+3/+1": 3.42, "+1/0": 6.34}, "DD-PBE0": {"+3/+1": 5.08, "+1/0": 8.02}}, "methods_agree_on": {"the_stablest_charge": true, "the_sign_from_its_crystal": true, "the_sign_from_the_free_atom": true}, "by_charge": {"0": {"mean_from_its_crystal_eV": {"r²SCAN": 0.33, "r²SCAN+rVV10": 0.13, "PBEsol": 0.42}, "mean_from_the_free_atom_eV": {"r²SCAN": -3.78, "r²SCAN+rVV10": -4.2, "PBEsol": -4.19, "HSE06": -3.34, "DD-PBE0": -3.24}, "r²SCAN_lowest_sites": {"cell 1": {"from_its_crystal_eV": 0.49, "film's_bonds_changed": {"broken": {"Si–O": 2}, "made": {"Si–Si": 1}}, "neighbours_Å": "O 2.06, O 2.13, O 2.39, O 2.48, O 2.55, O 2.72, O 2.83, O 3.07", "cell's_moment_μB": 1.0, "guest's_Hirshfeld_moment_μB": 0.24, "atoms_within_3.6_Å_of_the_guest_xyz": "O 1.80 0.37 0.92; O 0.41 1.69 -1.23; O -1.13 1.58 1.39; O 0.72 -2.19 -0.90; O -2.09 -1.46 0.15; O -0.05 -2.27 1.50; O 2.17 -0.24 -1.81; Si -1.62 -1.73 1.73; Si 1.64 1.33 -2.18; O -0.53 -0.42 -2.99; Si -1.51 0.74 2.80; Si 1.87 -1.80 -2.01; Si 0.73 -3.21 0.44; Si 3.28 0.08 1.38; Si -1.27 3.19 0.99"}, "cell 2": {"from_its_crystal_eV": 0.17, "film's_bonds_changed": {"broken": {"Si–O": 2}}, "neighbours_Å": "O 2.06, O 2.13, O 2.38, O 2.42, O 2.61, O 3.15", "guest's_Bader_charge_e": 2.2, "cell's_moment_μB": 1.0, "guest's_Hirshfeld_moment_μB": 0.2, "highest_filled_level": {"over_the_film's_valence_edge_eV": 4.17, "share_on_the_guest": 0.14}, "lowest_empty_level": {"over_the_film's_valence_edge_eV": 5.95, "share_on_the_guest": 0.2}, "atoms_within_3.6_Å_of_the_guest_xyz": "O 1.28 1.14 -1.14; O 0.40 -0.35 2.06; O -2.35 0.38 0.14; O -0.75 2.11 0.91; O -1.19 -1.17 -2.01; Si -1.89 2.04 -0.47; O 2.44 -1.91 0.59; Si -0.66 -0.36 3.24; Si 1.89 2.58 -1.32; Si -2.11 -2.46 -1.48; O -1.24 -3.33 -0.43"}}}, "+1": {"mean_from_its_crystal_eV": {"r²SCAN": -1.94, "r²SCAN+rVV10": -2.16, "PBEsol": -1.78}, "mean_from_the_free_atom_eV": {"r²SCAN": -6.05, "r²SCAN+rVV10": -6.49, "PBEsol": -6.39, "HSE06": -5.91, "DD-PBE0": -6.14}, "r²SCAN_lowest_sites": {"cell 1": {"from_its_crystal_eV": -1.85, "charge_correction_in_that_eV": 0.42, "film's_bonds_changed": {"broken": {"Si–O": 2}, "made": {"Si–Si": 1}}, "neighbours_Å": "O 2.05, O 2.07, O 2.42, O 2.45, O 2.62, O 2.66, O 2.78, O 2.84", "cell's_moment_μB": 0, "atoms_within_3.6_Å_of_the_guest_xyz": "O 1.71 0.24 1.11; O 0.44 1.69 -1.10; O -1.13 1.43 1.60; O 0.66 -2.25 -0.71; O 2.06 -0.31 -1.59; O -2.15 -1.52 0.32; O -0.15 -2.22 1.66; O -0.58 -0.46 -2.74; Si 1.66 1.28 -2.06; Si 1.83 -1.88 -1.83; Si -1.77 -2.01 1.84; Si 0.66 -3.23 0.65; Si -1.50 0.73 3.07; Si -1.32 3.06 1.21; O -2.10 -0.74 2.77; Si 3.20 -0.01 1.58"}, "cell 2": {"from_its_crystal_eV": -2.02, "charge_correction_in_that_eV": 0.43, "film's_bonds_changed": {"broken": {"Si–O": 3}, "made": {"Si–Si": 1, "Si–O": 1}}, "neighbours_Å": "O 2.04, O 2.06, O 2.40, O 2.48, O 2.55, O 2.91, O 3.11", "cell's_moment_μB": 0, "atoms_within_3.6_Å_of_the_guest_xyz": "O 1.51 -0.75 1.15; O 1.08 1.74 -0.12; O 1.54 -0.71 -1.69; O -1.16 0.73 2.06; O -0.73 -1.49 -1.93; O -2.79 0.15 -0.82; O -2.53 -1.28 1.29; Si 0.57 -1.23 -2.91; Si 2.65 1.99 0.12; O -1.14 3.05 0.77; Si -1.95 -0.61 2.66; Si -0.81 2.40 2.24; O 3.47 0.70 -0.51; Si 3.18 -0.43 -1.60; Si 2.65 -1.69 1.74"}}}, "+2": {"mean_from_its_crystal_eV": {"r²SCAN": -0.46, "r²SCAN+rVV10": -0.77, "PBEsol": -0.32}, "mean_from_the_free_atom_eV": {"r²SCAN": -4.58, "r²SCAN+rVV10": -5.1, "PBEsol": -4.93, "HSE06": -4.67, "DD-PBE0": -5.29}, "r²SCAN_lowest_sites": {"cell 1": {"from_its_crystal_eV": -0.42, "charge_correction_in_that_eV": 1.64, "film's_bonds_changed": "none", "neighbours_Å": "O 2.17, O 2.35, O 2.38, O 2.51, O 2.52, O 2.56, O 2.58, O 2.64", "guest's_Bader_charge_e": 2.33, "cell's_moment_μB": 1.0, "guest's_Hirshfeld_moment_μB": 0.02, "lowest_empty_level": {"over_the_film's_valence_edge_eV": 4.01, "share_on_the_guest": 0.27}, "atoms_within_3.6_Å_of_the_guest_xyz": "O -1.94 0.18 0.94; O 1.13 -1.73 -1.11; O 0.00 0.87 2.22; O -0.58 -1.60 1.85; O 2.00 1.52 -0.08; O -1.89 -1.28 -1.15; O -1.51 1.44 -1.51; O 2.39 -0.80 0.80; Si -1.24 -0.24 2.70; Si -2.94 -0.68 -0.01; Si 2.34 -2.20 -0.07; Si 3.26 0.53 0.34; O 0.32 3.20 -1.04; Si -0.49 2.50 -2.25; Si 1.51 3.13 0.05; O 0.58 1.57 -3.06"}, "cell 2": {"from_its_crystal_eV": -0.51, "charge_correction_in_that_eV": 1.56, "film's_bonds_changed": "none", "neighbours_Å": "O 2.38, O 2.38, O 2.42, O 2.43, O 2.46, O 2.53", "guest's_Bader_charge_e": 1.77, "cell's_moment_μB": 1.0, "guest's_Hirshfeld_moment_μB": 0.68, "highest_filled_level": {"over_the_film's_valence_edge_eV": 3.24, "share_on_the_guest": 0.63}, "lowest_empty_level": {"over_the_film's_valence_edge_eV": 4.46, "share_on_the_guest": 0.64}, "atoms_within_3.6_Å_of_the_guest_xyz": "O -1.59 -1.62 0.69; O -2.21 0.16 -0.85; O -0.16 0.12 2.41; O 2.04 -0.29 1.30; O 0.57 0.26 -2.38; O 0.48 2.32 -0.89; Si 1.43 0.34 2.70; Si -2.92 -1.20 -0.21; Si 1.12 1.85 -2.35; O 3.17 -0.50 -0.97; O -2.38 1.44 2.00; Si 0.22 -1.15 -3.26; Si 3.35 -1.03 0.56; O 0.70 -2.48 -2.47; Si -1.47 0.80 3.19"}}}, "+3": {"mean_from_its_crystal_eV": {"r²SCAN": -0.63, "r²SCAN+rVV10": -0.95, "PBEsol": -0.56}, "mean_from_the_free_atom_eV": {"r²SCAN": -4.74, "r²SCAN+rVV10": -5.29, "PBEsol": -5.17, "HSE06": -5.2, "DD-PBE0": -6.08}, "r²SCAN_lowest_sites": {"cell 1": {"from_its_crystal_eV": -0.3, "charge_correction_in_that_eV": 3.49, "film's_bonds_changed": "none", "neighbours_Å": "O 2.20, O 2.33, O 2.38, O 2.40, O 2.41, O 2.44, O 2.47", "guest's_Bader_charge_e": 2.35, "cell's_moment_μB": 0, "lowest_empty_level": {"over_the_film's_valence_edge_eV": 2.96, "share_on_the_guest": 0.65}, "atoms_within_3.6_Å_of_the_guest_xyz": "O -1.14 -0.36 -1.85; O 1.55 1.01 1.41; O -0.56 -2.30 0.17; O 2.30 -0.62 -0.26; O -2.03 0.36 1.24; O 0.82 1.18 -1.96; O -0.97 2.27 0.13; Si 2.73 -0.19 1.29; Si -0.21 0.44 -3.01; Si -1.78 1.99 1.55; O 1.18 -2.40 -1.70; O -0.60 1.91 2.66; Si -0.12 -3.22 -1.21; Si -2.81 -0.79 -1.94; Si 1.03 2.08 2.65; Si 2.67 -1.97 -1.22; O 2.37 -1.42 2.23; Si -1.27 -2.93 1.59"}, "cell 2": {"from_its_crystal_eV": -0.97, "charge_correction_in_that_eV": 3.3, "film's_bonds_changed": {"broken": {"Si–O": 2}, "made": {"Si–O": 2}}, "neighbours_Å": "O 2.10, O 2.36, O 2.40, O 2.44, O 2.48, O 2.49, O 2.53, O 2.99", "guest's_Bader_charge_e": 2.32, "cell's_moment_μB": 0, "lowest_empty_level": {"over_the_film's_valence_edge_eV": 3.51, "share_on_the_guest": 0.48}, "atoms_within_3.6_Å_of_the_guest_xyz": "O 1.49 -1.03 -1.06; O 0.51 -1.71 1.55; O -0.85 1.35 -1.81; O 1.50 0.51 1.85; O 1.61 1.43 -1.24; O -1.75 -0.97 -1.48; O -1.96 0.54 1.50; Si 2.53 0.05 -1.59; O -0.39 -2.92 -0.53; Si 0.54 2.12 -2.27; Si 1.70 -1.03 2.45; Si -1.96 0.34 -2.49; Si 0.14 -3.22 0.97; Si -1.29 -2.58 -1.83; O -1.46 3.01 0.76; Si -2.03 2.16 1.99"}}}}, "doubts": ["Some of these results are doubtful; see the notes after them."], "notes_on_the_results": {"doubts": ["At charge +2 in cell 1, in PBEsol, an electron lies in the film, away from the guest.", "At charge +2 in cell 1, in r²SCAN, r²SCAN+rVV10, HSE06 and DD-PBE0, much of the spin lies in the film, away from the guest."]}, "run_times": ["the guest's starting places, by geometry alone, 2 runs: 20 to 28 s each on 4 vCPUs (AMD EPYC 9755).", "relaxations with a learned potential, and not DFT, 16 runs (121 atoms): 4 to 27 s each on one shared H100.", "relaxations at each charge, in r²SCAN at the searches' cutoff, in our DFT code, 2 runs (121 atoms): 83 to 114 s each on one H100.", "relaxations at each charge, in r²SCAN at the searches' cutoff, in our DFT code, 6 runs (121 atoms): 66 to 757 s each on 4 vCPUs (AMD EPYC, AMD EPYC 9755).", "relaxations of the film with the guest taken out, in r²SCAN at the searches' cutoff, in our DFT code, 4 runs (120 atoms): 294 to 616 s each on 4 vCPUs (AMD EPYC 9755).", "single points in r²SCAN, with the search for lower states, in our DFT code, 2 runs (120 atoms): 70 to 74 s each on 8 vCPUs (AMD EPYC 9755).", "single points in r²SCAN, then r²SCAN+rVV10, then PBEsol, with the search for lower states, in our DFT code, 10 runs (120 to 121 atoms): 51 to 620 s each on 8 vCPUs (AMD EPYC, AMD EPYC 9755).", "single points in HSE06, then DD-PBE0, with the search for lower states, in our DFT code, 2 runs (120 atoms): 13 to 21 s each on one H200.", "single points in HSE06, then DD-PBE0, with the search for lower states, in our DFT code, 8 runs (121 atoms): 15 to 32 s each on one H100.", "the free atom in r²SCAN, in our DFT code (1 atoms): 145 s on 8 vCPUs (AMD EPYC).", "the free atom in r²SCAN+rVV10, in our DFT code (1 atoms): 207 s on 8 vCPUs (AMD EPYC).", "the free atom in PBEsol, in our DFT code (1 atoms): 84 s on 8 vCPUs (AMD EPYC).", "the free atom in HSE06, in our DFT code (1 atoms): 171 s on 8 vCPUs (AMD EPYC).", "the free atom in DD-PBE0, in our DFT code (1 atoms): 436 s on 8 vCPUs (AMD EPYC 9755).", "the guest's own crystal, relaxed in r²SCAN, in our DFT code (2 atoms): 64 s on 8 vCPUs (AMD EPYC).", "the guest's own crystal, relaxed in r²SCAN+rVV10, in our DFT code (2 atoms): 63 s on 8 vCPUs (AMD EPYC).", "the guest's own crystal, relaxed in PBEsol, in our DFT code (2 atoms): 26 s on 8 vCPUs (AMD EPYC)."]}